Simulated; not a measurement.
{"formula": "Y2Fe3Ir2B4", "space_group": "Fmmm", "property": "magnetic ground state among collinear orders", "method": {"name": "r²SCAN", "program": "dft", "known_error": "On metals of V to Ni other than oxides and halides in our tests, it told rightly whether a magnet has a net moment or is an antiferromagnet in 82 of 96, made strong magnets' net moments 14% too large on average, and gave moments to 13 of 22 that have no magnetic order. Its competing phases and elements may have used any of our builds. Put on one zero, their energies agreed within 0.13 meV per atom in nine of ten, but about one magnetic run in fifty ended in another state."}, "notes": ["The moments are spins alone, and a site's is that within a sphere whose radius is about 0.4 of its atom's shortest bond.", "A label such as Fe1 counts that element's sites, in the structure's order.", "The values with spin–orbit coupling rest on a further run, with no atom moved and the spins started along c. All the others leave it out.", "r²SCAN puts the magnetic metals Cr, Fe and Co too low in energy beside many of their compounds, so one that has been made can seem unstable, most of all where that element is among its competing phases.", "Plain r²SCAN's moments in the antiferromagnetic metals that we tested were about right where the measured ones are large, but 1 to 2 μB too high where those are about 2 μB or less. Plain r²SCAN also gives moments, small or large, to many metals that have no magnetic order."], "caution": "Some of these results are doubtful; see the notes after them.", "values": {"magnetic_order": "antiferromagnetic", "kind_of_order_is_decided_in_this_method": true, "net_moment_μB_per_formula_unit": 0.0, "site_moments_μB": {"Y": [0.03, -0.03], "Fe1": [2.16, -2.16], "Ir": [0.08, -0.08]}, "with_spin_orbit": {"sizes_of_spin_moments_μB": {"Fe": {"from": 0.0, "to": 2.15}}}, "without_it_on_the_same_k_points": {"sizes_of_spin_moments_μB": {"Fe": {"from": 0.0, "to": 2.15}}}, "list_of_orders": [{"order": "the ground state's order (spins opposed in none of the Fe1–Fe1 pairs at 5.29 Å, all at 6.16 Å and all at 7.18 Å)", "energy_meV_per_magnetic_atom": -28}, {"order": "spins opposed in half of the Fe1–Fe1 pairs at 5.29 Å, half at 6.16 Å and half at 7.18 Å", "energy_meV_per_magnetic_atom": -12.2}, {"order": "spins opposed in all of the Fe1–Fe1 pairs at 5.29 Å, all at 6.16 Å and none at 7.18 Å", "energy_meV_per_magnetic_atom": -6.3}, {"order": "spins opposed in half of the Fe1–Fe1 pairs at 5.29 Å, half at 6.16 Å and none at 7.18 Å", "energy_meV_per_magnetic_atom": -4.8}, {"order": "parallel spins", "energy_meV_per_magnetic_atom": 0}]}, "structure": {"cell": {"a": 5.378, "b": 9.117, "c": 11.092}, "sites": [["Y", "8i", 0, 0, 0.3535], ["Fe", "4a", 0, 0, 0], ["Fe", "8f", 0.25, 0.25, 0.25], ["Ir", "8e", 0.25, 0.25, 0], ["B", "16m", 0, 0.1592, 0.1398]], "relaxed_in": "r²SCAN", "starting_structure": "a calculated one from the Open Quantum Materials Database"}, "ground_state": {"method": "r²SCAN", "program": "dft", "energy_above_hull_meV_per_atom": 91}, "notes_on_the_results": {"notes": ["By their coarse meshes of k-points, the list's energies can be several meV off.", "Spins are parallel out to 5.38 Å, and opposed in all of the Fe1–Fe1 pairs at 6.16 Å and in all at 7.18 Å. The spins form alternating (001) layers, 5.5 Å apart.", "This is the lowest state found from 17 collinear starts. The list's distances and energies, per magnetic atom, are from rougher runs with fewer k-points, on the structure relaxed from parallel spins. With the full k-points, and relaxed only where that promised a gain, this state lies 26 meV per magnetic atom below parallel spins. Relaxing this order promised next to no gain, so its structure is the one to which the parallel start relaxed. The list leaves out further states, from −1.9 up. The atoms that count as magnetic here are 1/3 of the Fe."]}}